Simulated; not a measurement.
{"formula": "BaCaMgAsP", "space_group": "Cmc2_1", "property": "spin–orbit splittings at the band edges", "method": {"name": "r²SCAN with spin–orbit coupling", "program": "dft", "known_error": "In our tests on 11 semiconductors with no atom heavier than tellurium, r²SCAN's split-off energies were typically 5% under the measured ones (in Carrier and Wei, arXiv:cond-mat/0403409), while its gaps are usually too narrow, and its spin splittings have had only one test against measurement (Sakano et al., arXiv:1205.3005)."}, "notes": ["The bands, and so the gap, were made self-consistent with spin–orbit coupling, with no atom moved.", "Coordinates of k are in the reciprocal axes of the conventional cell."], "caution": "The crystal's structure or ground state is in some doubt; see the notes after the results.", "values": {"r²SCAN_gap_without_the_coupling_eV": 1.05, "r²SCAN_gap_with_the_coupling_eV": 1.03, "valence_top_at": "near k = (0.02, 0.02, 0)", "conduction_bottom_at": "zone-boundary point k = (0, 1, 0)", "valence_spin_splitting_meV": 16, "valence_spin_splitting_coefficient_α_eV_Å": 0.28, "conduction_spin_splitting_meV": 0, "conduction_spin_splitting_coefficient_α_eV_Å": "under 0.05"}, "structure": {"cell": {"a": 4.394, "b": 17.381, "c": 7.118}, "sites": [["Ba", "4a", 0, 0.2018, 0], ["Ca", "4a", 0, 0.0287, 0.309], ["Mg", "4a", 0, 0.4066, 0.1412], ["As", "4a", 0, 0.4443, 0.5171], ["P", "4a", 0, 0.1613, 0.5511]], "relaxed_in": "r²SCAN+rVV10", "starting_structure": "a calculated one from the Open Quantum Materials Database"}, "ground_state": {"method": "r²SCAN+rVV10", "program": "dft", "energy_above_hull_meV_per_atom": 4, "magnetic_order": "none"}, "notes_on_the_results": {"notes": ["Without the coupling, neither edge is a threefold level that lies clear of the other bands, so no split-off energy is given.", "Spins at the valence edge: the band's two branches lie 16 meV apart. The edge lies 0.031 Å⁻¹ from Γ, where time reversal makes them meet, and 4.1 meV higher than the band there. Near Γ they part by 2αk, with a linear coefficient α of 0.28 eV Å along [1 0 0], 0.13 along [0 1 0], and next to nothing at right angles to both. The spins turn the opposite way to k as k goes round the point, in Dresselhaus's pattern. Their component along any one axis makes up at most 84% of their squared length, with each direction of k weighted by its splitting squared. Rashba's pattern makes up 13% of the spins' squared length, with the same weights.", "Spins at the conduction edge: the band's two branches lie within 1 meV of each other. Near the zone-boundary point k = (0, 1, 0) they have no splitting that is linear in k, or one with a coefficient under 0.05 eV Å. The fit gives about 0.008, which is too small to be resolved here.", "The remaining notes are on the crystal's structure and ground state.", "At its size, the gap in r²SCAN+rVV10 is typically 20 to 40% too narrow, by our tests, and can be under half the real one."]}, "run_times": {"this_property": ["r²SCAN single point, 2 runs (10 atoms): 15 s (40 k-points) and 27 s (162 k-points) on 4 vCPUs (AMD EPYC).", "r²SCAN single point with band energies, 2 runs (10 atoms, 40 k-points): 12 s (bands at 8 k-points) and 29 s (bands at 63 k-points) on 4 vCPUs (AMD EPYC).", "r²SCAN+SOC single point with band energies (10 atoms, 40 k-points, with a search for the band edges over many further k-points): 54 s on 16 vCPUs (AMD EPYC).", "Together these used 20 vCPU-minutes."]}}